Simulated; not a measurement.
{"formula": "CsPuBr5", "space_group": "P-1", "property": "Bader charges", "method": {"name": "r²SCAN+rVV10, with Bader's analysis of the density", "program": "our DFT code", "known_error": "In our tests on over 100 crystals, our DFT code's and VASP's mean charges of an element differed by 0.01 e in the median, and by about 0.3 e at most, in perchlorates, where our DFT code's match a calculation with all the electrons."}, "notes": ["Sites are numbered by element in the order of the structure's list, and are given only where an element's atoms differ by 0.05 e or more.", "A Bader charge is not an oxidation state: in a salt it's usually smaller, and in an alloy it also counts how the atoms share the space.", "Our own script averages the atoms' charges, and gives any maximum of the density on a bond between two like atoms of a non-metal or metalloid to those atoms.", "The values leave out spin–orbit coupling.", "The remaining notes are on the crystal's structure and ground state.", "A partly filled 5f shell has several states in r²SCAN, and a calculation can end in one that is up to 0.1 eV per atom above the lowest, with another gap and another ranking of the magnetic orders. An order of the 5f electrons can distort a crystal far more here than it really does: in our tests it strained a cubic one by 3.5%.", "r²SCAN puts the filled 5f levels of plutonium too high and the empty ones too low, so the real gap may be much wider than r²SCAN's, as it was by 1.5 to 2 eV in our tests of three dioxides.", "r²SCAN+rVV10 can choose the wrong magnetic order, or give one to a crystal that really has none."], "caution": "The crystal's structure or ground state is in some doubt; see the notes after the results.", "values": {"mean_charges_e": {"Cs": 0.87, "Pu": 2.05, "Br": -0.58}, "charges_of_unlike_sites_e": {"Br1": -0.56, "Br2": -0.59, "Br3": -0.63, "Br4": -0.59, "Br5": -0.56}, "mean_basin_volumes_Å3": {"Cs": 39.0, "Pu": 19.2, "Br": 38.7}}, "structure": {"cell": {"a": 6.689, "b": 7.815, "c": 10.456, "alpha": 78.31, "beta": 79.74, "gamma": 71.55}, "sites": [["Cs", "2i", 0.2498, 0.4978, 0.75], ["Pu", "1a", 0, 0, 0], ["Pu", "1f", 0.5, 0, 0.5], ["Br", "2i", 0.2335, 0.1755, 0.0796], ["Br", "2i", 0.2495, 0.3399, 0.4157], ["Br", "2i", 0.2518, 0.9924, 0.7506], ["Br", "2i", 0.2528, 0.6611, 0.0836], ["Br", "2i", 0.2631, 0.8255, 0.4228]], "relaxed_in": "r²SCAN+rVV10", "starting_structure": "a calculated one from the Alexandria database"}, "ground_state": {"method": "r²SCAN+rVV10", "program": "our DFT code", "energy_above_hull_meV_per_atom": 38, "magnetic_order": "ferromagnetic", "kind_of_order_is_decided_in_this_method": false}, "notes_on_the_results": {"notes": ["The remaining notes are on the crystal's structure and ground state.", "The crystal's relaxation began in space group C2/c with 14 atoms in the primitive cell, and didn't keep that symmetry.", "The ground state's moments on plutonium are the spins alone, without the orbital moments that spin–orbit coupling brings. The real moments on plutonium, and their order, may be quite different, or they may vanish.", "The magnetic order is undecided, since an order that lay near or below parallel spins in rougher runs has no final run on this structure."]}, "run_times": {"this_property": ["Our DFT code, r²SCAN+rVV10 single point with Bader charges (28 atoms, 60 k-points, spin-polarised): 13 min on 32 vCPUs (Intel Xeon)."]}}